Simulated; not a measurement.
{"formula": "C11H12O7S", "space_group": "P2_1/m", "property": "electric field gradients and quadrupole couplings", "method": {"name": "r²SCAN+rVV10", "program": "dft", "known_error": "In our tests on 74 crystals, 83 quadrupole couplings of various elements lay typically 10% from the measured ones, and within 25% four times in five, though small ones can be far off."}, "notes": ["The gradients are for atoms at rest. Vzz is the tensor's principal value of largest size. A coupling is the size of eQVzz/h, for the isotope's tabulated quadrupole moment Q (Stone, IAEA, INDC(NDS)-0833, 2021). A site's number counts its element's sites in the structure's order.", "Our tests had no ²H. Where water or a CH₃, NH₃ or NH₄ group turns, a measured coupling is an average, and can be far smaller.", "The remaining notes are on the crystal's structure and ground state.", "In a crystal of molecules, the gap in r²SCAN+rVV10 was typically 35 to 45% narrower than by G₀W₀ in our tests."], "caution": "Some of these results are doubtful; see the notes after them.", "structure": {"cell": {"a": 8.612, "b": 6.501, "c": 10.589, "beta": 96.73}, "sites": [["C", "2e", 0.0164, 0.25, 0.2926], ["C", "2e", 0.0821, 0.25, 0.5285], ["C", "2e", 0.1317, 0.25, 0.4078], ["C", "2e", 0.1473, 0.25, 0.7667], ["C", "2e", 0.1934, 0.25, 0.6357], ["C", "2e", 0.2904, 0.25, 0.3946], ["C", "2e", 0.3519, 0.25, 0.6214], ["C", "2e", 0.4012, 0.25, 0.5012], ["C", "2e", 0.571, 0.25, 0.4877], ["C", "4f", 0.3651, 0.5436, 0.1146], ["H", "2e", -0.0058, 0.25, 0.111], ["H", "2e", 0.3282, 0.25, 0.3011], ["H", "2e", 0.4375, 0.25, 0.7045], ["H", "2e", 0.7116, 0.25, 0.3596], ["H", "2e", 0.9582, 0.25, 0.5392], ["H", "2e", 0.9644, 0.25, 0.8566], ["H", "4f", 0.3221, 0.5656, 0.2066], ["H", "4f", 0.3186, 0.0961, 0.0681], ["H", "4f", 0.4928, 0.5446, 0.1243], ["O", "2e", -0.0058, 0.25, 0.7679], ["O", "2e", 0.0797, 0.25, 0.1856], ["O", "2e", 0.2421, 0.25, 0.8623], ["O", "2e", 0.5977, 0.25, 0.3668], ["O", "2e", 0.6733, 0.25, 0.5774], ["O", "2e", 0.8743, 0.25, 0.2947], ["O", "2e", 0.8814, 0.25, 0.9867], ["S", "2e", 0.7038, 0.25, 0.9881]], "relaxed_in": "r²SCAN+rVV10", "starting_structure": "a measured one from the Crystallography Open Database"}, "values": {"sites": {"C1": {"Vzz_1e21_V_per_m2": 3.67, "asymmetry": 0.75}, "C2": {"Vzz_1e21_V_per_m2": 4.17, "asymmetry": 0.16}, "C3": {"Vzz_1e21_V_per_m2": 2.08, "asymmetry": 0.65}, "C4": {"Vzz_1e21_V_per_m2": 3.61, "asymmetry": 0.8}, "C5": {"Vzz_1e21_V_per_m2": 2.14, "asymmetry": 0.56}, "C6": {"Vzz_1e21_V_per_m2": 4.06, "asymmetry": 0.08}, "C7": {"Vzz_1e21_V_per_m2": 4.03, "asymmetry": 0.05}, "C8": {"Vzz_1e21_V_per_m2": 2.15, "asymmetry": 0.59}, "C9": {"Vzz_1e21_V_per_m2": 3.46, "asymmetry": 0.87}, "C10": {"Vzz_1e21_V_per_m2": 2.36, "asymmetry": 0.15}, "H1": {"Vzz_1e21_V_per_m2": 2.27, "asymmetry": 0.17, "isotope": "2H", "quadrupole_coupling_size_MHz": 0.157, "highest_NQR_line_MHz": 0.124}, "H2": {"Vzz_1e21_V_per_m2": 2.91, "asymmetry": 0.02, "isotope": "2H", "quadrupole_coupling_size_MHz": 0.201, "highest_NQR_line_MHz": 0.152}, "H3": {"Vzz_1e21_V_per_m2": 2.94, "asymmetry": 0.01, "isotope": "2H", "quadrupole_coupling_size_MHz": 0.203, "highest_NQR_line_MHz": 0.153}, "H4": {"Vzz_1e21_V_per_m2": 2.95, "asymmetry": 0.1, "isotope": "2H", "quadrupole_coupling_size_MHz": 0.204, "highest_NQR_line_MHz": 0.158}, "H5": {"Vzz_1e21_V_per_m2": 2.69, "asymmetry": 0.03, "isotope": "2H", "quadrupole_coupling_size_MHz": 0.186, "highest_NQR_line_MHz": 0.141}, "H6": {"Vzz_1e21_V_per_m2": 2.64, "asymmetry": 0.13, "isotope": "2H", "quadrupole_coupling_size_MHz": 0.182, "highest_NQR_line_MHz": 0.143}, "H7": {"Vzz_1e21_V_per_m2": 2.67, "asymmetry": 0.05, "isotope": "2H", "quadrupole_coupling_size_MHz": 0.185, "highest_NQR_line_MHz": 0.141}, "H8": {"Vzz_1e21_V_per_m2": 2.79, "asymmetry": 0.04, "isotope": "2H", "quadrupole_coupling_size_MHz": 0.193, "highest_NQR_line_MHz": 0.147}, "H9": {"Vzz_1e21_V_per_m2": 2.7, "asymmetry": 0.02, "isotope": "2H", "quadrupole_coupling_size_MHz": 0.187, "highest_NQR_line_MHz": 0.141}, "O1": {"Vzz_1e21_V_per_m2": 12.8, "asymmetry": 0.16, "Vzz_axis": "at 43° to the line to its nearest atom, an H", "isotope": "17O", "quadrupole_coupling_size_MHz": 7.93, "highest_NQR_line_MHz": 2.37}, "O2": {"Vzz_1e21_V_per_m2": 12.4, "asymmetry": 0.14, "Vzz_axis": "along c", "isotope": "17O", "quadrupole_coupling_size_MHz": 7.68, "highest_NQR_line_MHz": 2.3}, "O3": {"Vzz_1e21_V_per_m2": -14.5, "asymmetry": 0.16, "Vzz_axis": "at 90° to its shortest bond (to C)", "isotope": "17O", "quadrupole_coupling_size_MHz": 8.95, "highest_NQR_line_MHz": 2.67}, "O4": {"Vzz_1e21_V_per_m2": 12.8, "asymmetry": 0.26, "Vzz_axis": "at 43° to the line to its nearest atom, an H", "isotope": "17O", "quadrupole_coupling_size_MHz": 7.93, "highest_NQR_line_MHz": 2.35}, "O5": {"Vzz_1e21_V_per_m2": -14.5, "asymmetry": 0.06, "Vzz_axis": "at 89° to its shortest bond (to C)", "isotope": "17O", "quadrupole_coupling_size_MHz": 8.97, "highest_NQR_line_MHz": 2.69}, "O6": {"Vzz_1e21_V_per_m2": -14.3, "asymmetry": 0.3, "Vzz_axis": "at 88° to its shortest bond (to C)", "isotope": "17O", "quadrupole_coupling_size_MHz": 8.84, "highest_NQR_line_MHz": 2.61}, "O7": {"Vzz_1e21_V_per_m2": 17.0, "asymmetry": 0.04, "Vzz_axis": "along a (towards a neighbouring S)", "isotope": "17O", "quadrupole_coupling_size_MHz": 10.5, "highest_NQR_line_MHz": 3.15}, "S": {"Vzz_1e21_V_per_m2": -21.0, "asymmetry": 0.46, "isotope": "33S", "quadrupole_coupling_size_MHz": 35.2, "highest_NQR_line_MHz": 18.2}}}, "ground_state": {"method": "r²SCAN+rVV10", "program": "dft", "energy_above_hull_meV_per_atom": 168, "magnetic_order": "none"}, "notes_on_the_results": {"notes": ["By Löwdin's projections, O3's p orbital along the axis of Vzz holds 1.83 electrons, and the two across it 1.49 each on average; O5's p orbital along the axis of Vzz holds 1.82 electrons, and the two across it 1.48 each on average; O7's p orbital along the axis of Vzz holds 1.35 electrons, and the two across it 1.81 each on average. These counts move charge from anions to cations, so they compare only between sites with like neighbours, and to about 0.03 electron. In our tests such counts followed large changes of a gradient, but not always those of about 10%.", "Where the asymmetry is near 1, Vzz's sign and axis say little.", "The remaining notes are on the crystal's structure and ground state.", "Its volume ends 8% smaller than in the measured structure from which it began. The calculation leaves out thermal and zero-point expansion."]}, "run_times": {"this_property": ["r²SCAN+rVV10 single point with electric field gradients (62 atoms, 72 k-points): 11 s on 16 vCPUs (AMD EPYC).", "r²SCAN+rVV10 single point (62 atoms, 72 k-points): 23 s on 16 vCPUs (AMD EPYC).", "Together these used 9.1 vCPU-minutes."]}}